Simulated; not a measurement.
{"film": "amorphous In–Ga–Zn oxide (In:Ga:Zn = 3:2:1)", "defect": "one added H", "method": "Plane-wave PAW DFT in VASP 6.6.1, with the potentials In_d, Ga_d_GW, Zn, O and H, at 450 eV, in a periodic amorphous cell of about 72 metal atoms, made self-consistent at the one k-point (¼, ¼, ¼). Each run begins with a rough one in PBEsol, which in a charged cell gives a BRMIX warning, as it starts from neutral atoms. Every run is a single point at a structure that r²SCAN relaxed in our DFT code, in a cell that a learned potential had quenched. A defect's structure is a minimum from a search about one site. It needn't be the lowest there, nor its charge the stable one. The cell has one defect for about 100 O, and a uniform background cancels any charge. Its O are matched to the perfect film's by the least movement, which also names any vacant site, and a distance from the defect is from the nearest of that site and its H. r²SCAN and LAK are meta-GGAs, and HSE06 is a screened hybrid. A shift is a core electron's binding energy, as XPS sees it, less its element's mean in the perfect cell. An initial-state shift has no hole, and is that of the depth of r²SCAN's 1s level, for the metals too. A shift with the hole comes from the cost in total energy of taking an electron from one atom's O 1s, In 3d, Ga 2p or Zn 2p shell and out of the cell, while the valence electrons relax, without spin, and the atoms and the other core electrons are held. That cost less the 1s level's depth is set against its mean over eight O, or two atoms of that metal, drawn at random from the perfect cell, and the difference is added to the initial-state shift. A defect's cell is aligned with the perfect one on the levels of the half of the atoms that lie furthest from the defect. The atoms described are any hydroxyl's O, the nearest metal to any H on metal and, where electrons are trapped, the nearby metal or pair of metals whose spheres gain most s electrons in r²SCAN. Beside an H, those must also match the metals that hold the electrons in our DFT code. If that leaves no O or no metal, the most changed one is added, which is that within 4 Å whose 1s level the defect moves most, up or down. In, Ga and Zn count as bonded to O within 2.65, 2.35 and 2.5 Å, and to H within 2.45, 2.2 and 2.25, and H to O within 1.3.", "film's_making": "The film is modelled by 8 cubic, periodic and stoichiometric cells of 174 atoms, with no surface and no hydrogen of their own. A learned potential cooled each from a melt, at 10 K/ps from 1,900 to 700 K, at no pressure. r²SCAN relaxed the cells to zero pressure, though a cube keeps a shear stress of about 1 GPa, and aged them: it put a vacancy (neutral, and +2) or a proton at each O, or a hydride beside each metal atom, relaxed, undid that and relaxed again, and kept any form that was over 0.04 eV lower with no O–O or metal–metal bond. A wider search can still find lower ones. A sputtered or ALD film isn't made so, and its structure may differ.", "known_errors": "An initial-state shift can have the wrong sign beside a defect: in our first 450 or so defects, r²SCAN's hole added 0.4 to 1.0 eV at a hydroxyl, and took 0.3 to 1.0 eV from a metal with trapped electrons, 0.2 ± 0.1 from a hydride's metal and 0.1 ± 0.2 from an O beside a vacancy. Beside a charged defect that was alone, with no free carriers, the shifts would be roughly 0.2 eV higher for each positive charge and lower for each negative one, which can be 100% of them, and that isn't added. The few drawn atoms leave the zero of the shifts with a hole unsure by about 0.04 eV, or 8% of a shift of 0.5 eV. In five defects' cells, a cutoff of 600 eV or four k-points moved r²SCAN's shifts by at most 0.01 eV, or 2% of their mean size. Between gases, such shifts were within about 5% of those of PySCF with all electrons, though each metal had only two or three gases. No larger cell was tried, and no second code has repeated a film.", "lab_check": "Against hydroxyls' measured O 1s shifts in eight crystalline hydroxides and oxyhydroxides, r²SCAN's were 14% (0.16 eV) off on average, mostly too small, which passes our bar of 25%. LAK's and HSE06's were 12% off. In amorphous InGaZnO₄, ZnGa₂O₄ and ZnAl₂O₄, seven separations of O 1s from a metal's line, less the same in that metal's own oxide, were 92% (0.23 eV) off in r²SCAN, which misses that bar, though the sources themselves scatter by 0.1 to 0.3 eV. The shifts of metal–metal bonds in GaSe and InSe had the right sign and were 33% too small, but are too few for a test. No shift at a vacancy or a hydride was checked.", "series": "XPS shifts: added H atoms in amorphous In–Ga–Zn oxide (In:Ga:Zn = 3:2:1)", "cell": {"name": "cell 1, site 154", "atoms_with_no_defect": "In36 Ga24 Zn12 O102", "side_Å": 13.07, "film's_density_g/cm³": 6.15}, "charge": "−1", "hydrogen_is": "H on metal", "atoms_within_4_Å_of_the_defect_or_described_below,_by_their_numbers_in_this_cell,_xyz_in_Å": "H 174: 0.00 0.00 0.00; Zn 71: 0.80 0.34 -1.59; In 31: -0.97 -0.79 1.41; O 123: -1.14 1.37 -1.57; O 131: 1.02 -1.44 1.80; O 90: 1.91 -1.41 -1.36; O 121: -2.51 -1.15 -0.09; Ga 58: -2.59 0.27 -1.21; Zn 66: -0.48 3.04 -0.41; In 16: 1.18 -2.90 0.30; O 142: -2.02 0.80 2.28; O 95: 1.94 1.95 -1.75; O 161: 0.96 3.08 0.87; Ga 55: 2.57 -0.46 2.22; O 137: 3.43 -0.18 0.65; O 87: -0.60 -3.53 -0.45; O 144: 0.57 -0.20 -3.56; O 78: 1.92 1.00 3.19; O 167: -1.74 -2.23 2.76", "about_this_form": ["A wider search in r²SCAN has since found a lower form at this site and charge.", "This form came from a search for H on metal, which usually isn't the lowest at this charge: in r²SCAN a hydroxyl beside a metal–metal bond is often lower."], "atoms": [{"line": "O 1s of atom 131", "is": "the most changed O within 4 Å", "neighbours_(and_how_many_O_each_metal_has)": "Ga at 1.89 Å (4 O), In at 2.10 Å (5 O), In at 2.13 Å (4 O)", "from_the_defect_Å": 2.52, "in_the_perfect_film": "Ga at 1.91 Å (4 O), In at 2.08 Å (5 O), In at 2.11 Å (5 O)", "moved_from_there_Å": 0.54, "initial-state_shift_in_r²SCAN_eV": -0.15, "of_which_the_change_from_the_perfect_film_eV": -0.61, "shift_with_the_hole_eV": {"r²SCAN": -0.25, "LAK": -0.27, "HSE06": -0.26}}, {"line": "Zn 2p of atom 71", "is": "the nearest metal to an H on metal", "neighbours": "O at 1.98, 2.06, 2.09 and 2.19 Å; H at 1.81 Å; nearest metal In at 3.15 Å", "from_the_defect_Å": 1.81, "in_the_perfect_film": "O at 1.94, 2.02, 2.02 and 2.03 Å; nearest metal In at 3.08 Å", "moved_from_there_Å": 0.22, "initial-state_shift_in_r²SCAN_eV": 0.13, "of_which_the_change_from_the_perfect_film_eV": 0.08, "shift_with_the_hole_eV": {"r²SCAN": -0.14, "LAK": -0.15, "HSE06": -0.16}}], "other_atoms_within_4_Å": {"columns": "the atom (and its neighbours), its distance from the defect in Å, its initial-state shift in r²SCAN, and the change in that from the perfect film, in eV", "rows": ["In 31 (4 O and 1 H, was 5 O) 1.89 0.26 -0.08", "O 123 (InGaZn2) 2.38 0.14 -0.19", "O 90 (In3Zn) 2.73 -0.36 -0.27", "O 121 (In2Ga) 2.77 0.28 -0.25", "Ga 58 (4 O) 2.87 0.41 0.07", "Zn 66 (4 O) 3.11 -0.30 0.27", "In 16 (5 O) 3.15 0.12 -0.10", "O 142 (In2Ga) 3.15 0.16 0.03", "O 95 (InGaZn) 3.26 -0.19 -0.01", "O 161 (In2Zn) 3.34 -0.61 0.09", "Ga 55 (4 O) 3.42 -0.11 -0.24", "O 137 (InGa2) 3.50 -0.17 -0.23", "O 87 (In3) 3.61 -0.20 -0.04", "O 144 (InGaZn2) 3.61 -0.18 -0.10", "O 78 (In3Ga) 3.86 -0.32 -0.08", "O 167 (In2Ga) 3.95 -0.14 -0.07"]}, "initial-state_shifts_in_r²SCAN_of_the_cell's_102_O": {"mean_change_from_the_perfect_film_of_the_12_within_4_Å_eV": -0.15, "greatest_eV": {"here": 1.06, "at_the_same_sites_in_the_perfect_film": 1.12}, "number_over_+0.8_eV": {"here": 1, "at_the_same_sites_in_the_perfect_film": 1}}, "rough_addition_to_the_shifts_beside_the_defect_if_it_were_alone,_with_no_background_or_free_carriers,_as_a_point_charge_in_the_film's_calculated_static_permittivity_eV": -0.18, "mean_seconds_for_one_hole_on_16_vCPUs,_with_the_last_two_starting_from_r²SCAN's_orbitals": {"the start in PBEsol": 245, "r²SCAN": 392, "LAK": 509, "HSE06": 2865}, "run_times": ["r²SCAN ground state, with core levels and field gradients, in VASP, 2 runs (174 to 175 atoms): 586 to 734 s each on 16 vCPUs (AMD EPYC).", "single points with a core hole in r²SCAN, then LAK, then HSE06, in VASP, 2 runs (175 atoms): 3,988 to 4,037 s each on 16 vCPUs (AMD EPYC, Intel Xeon).", "LAK ground state, with core levels and field gradients, in VASP (175 atoms): 1,008 s on 16 vCPUs (AMD EPYC).", "HSE06 ground state, with core levels and field gradients, in VASP (175 atoms): 3,090 s on 16 vCPUs (Intel Xeon)."]}